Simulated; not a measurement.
{"formula": "Am5CmN6", "space_group": "C2/m", "property": "plasma frequency and Fermi velocity", "method": {"name": "r²SCAN", "program": "The DFT code and BoltzTraP2 26.3.1", "known_error": "In our tests on 28 metals, its plasma frequencies missed the measured ones by 13% in the median and were mostly too high, most of all in the magnets Fe and FeSn, at 1.7 and 2.6 times the measured."}, "notes": ["BoltzTraP2 interpolated the bands from 6992 irreducible k-points. The sums over the Fermi surface are at 300 K, without spin–orbit coupling. The plasma frequency is Drude's, unscreened. All electrons are taken to have one mean free path λ, which isn't calculated. Correlations that make electrons heavier are left out.", "In reality an actinide's 5f bands are much changed by spin–orbit coupling and by correlation, which are left out, so these figures are only a rough guide wherever those bands reach the Fermi level.", "These are the figures of the magnetic order that is given, and can change much with that order.", "The remaining notes are on the crystal's structure and ground state.", "Nearly all the compounds of Am and Cm from which the hull is built are copies of like elements' compounds, so a missing competing phase is likelier than usual.", "A partly filled 5f shell has several states in r²SCAN, and a calculation can end in one that is up to 0.1 eV per atom above the lowest, with another gap and another ranking of the magnetic orders. In our tests, r²SCAN's volumes for metals with moments on americium ran from 4 to 15% too large. In our tests against measurement, r²SCAN bound trivalent americium too weakly, by about 0.8 eV for each Am atom, and tetravalent by 0.4. So it can make americium divalent where it really isn't.", "The ground state's moments on americium are the spins alone, without the orbital moments that spin–orbit coupling brings. In trivalent americium, the usual kind, the orbital moment cancels the spin, so americium may really have no moment.", "DFT can miss strong correlation in the 5f bands of americium, so the real states at the Fermi level may be quite different.", "r²SCAN can give a metal moments that are too large, or that the real one lacks, and can choose the wrong order."], "caution": "The crystal's structure or ground state is in some doubt; see the notes after the results.", "structure": {"cell": {"a": 6.132, "b": 10.617, "c": 6.131, "beta": 109.48}, "sites": [["Am", "2a", 0, 0, 0], ["Am", "4g", 0, 0.3328, 0], ["Am", "4h", 0, 0.1666, 0.5], ["Cm", "2d", 0, 0.5, 0.5], ["N", "4i", 0.2491, 0, 0.7519], ["N", "8j", 0.2489, 0.1679, 0.2491]], "relaxed_in": "r²SCAN", "starting_structure": "a guess, made by putting other elements into another crystal's structure, with its cell estimated from like compounds, by learned potentials and a fit to DFT's volumes"}, "values": {"plasma_frequency_eV": 2.16, "rms_fermi_velocity_1e5_m_per_s": 1.84, "resistivity_times_mean_free_path_1e-16_ohm_m2": 20.9, "lowest_plasma_frequency_eV": 2.02, "highest_plasma_frequency_eV": 2.3, "resistivity_times_mean_free_path_along_best_axis_1e-16_ohm_m2": 18.9, "resistivity_times_mean_free_path_along_worst_axis_1e-16_ohm_m2": 22.9, "spin_polarisation_of_current_percent": 100}, "ground_state": {"method": "r²SCAN", "program": "dft", "energy_above_hull_meV_per_atom": 0, "magnetic_order": "ferromagnetic"}, "notes_on_the_results": {"notes": ["The plasma frequency is 2.30 eV at 14° from a, 2.15 along b and 2.02 at 14° from the normal to the ab plane, with a root mean square of 2.16.", "The resistivity times λ is 18.9 × 10⁻¹⁶ Ω m² at 8° from a, 21.2 along b and 22.9 at 8° from the normal to the ab plane, with a harmonic mean of 20.9.", "The mean plasma frequency is 2.16 eV for the majority spin and 0.00 eV for the minority spin, which add in squares. In these sums the two spins have 0.83 and 0.00 states per eV and atom. With one relaxation time, the current's spin polarisation is 100%, in favour of the majority spin.", "The remaining notes are on the crystal's structure and ground state.", "Spin–orbit coupling takes the ground state's density of states at the Fermi level from 0.83 to 1.14 per eV per atom. So large a change may come from a sharp peak, and is then unreliable."]}, "run_times": {"this_property": ["r²SCAN single point with band energies, 36 runs (12 atoms, 8×8×8 k-mesh, spin-polarised): from 2.4 min (bands at 301 k-points) to 5.4 min (bands at 349 k-points) on 16 vCPUs (Intel Xeon), summing to 2.2 h.", "BoltzTraP2, band interpolation and Boltzmann transport, 4 runs (12 atoms, 19 bands): from 7 s (904 irreducible k-points) to 36 s (2,431 irreducible k-points) on 4 vCPUs (AMD EPYC), summing to 62 s.", "BoltzTraP2, band interpolation and Boltzmann transport (12 atoms, 19 bands, 6,992 irreducible k-points): 2.1 min on 32 vCPUs (Intel Xeon).", "Together these used 36 vCPU-hours."]}}